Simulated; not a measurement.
{"formula": "Rb2CeBr8", "space_group": "C2/m", "property": "effective masses", "method": {"name": "r²SCAN+rVV10 without spin–orbit coupling or phonons, as the bare bands' conductivity masses, averaged over each edge's carriers at 300 K", "program": "The DFT code and BoltzTraP2 26.3.1"}, "notes": ["A carrier's mass is the harmonic mean over directions.", "The distance to the next band is the least at one k-point, among the states within 0.1 eV of the edge.", "A density-of-states mass gives the effective density of states at 300 K, and can lie under the conductivity mass where a band isn't parabolic.", "Values are capped at 50 mₑ. A heavier mass is only rough, and the interpolation's noise can make it far too light.", "Coordinates of k are in the reciprocal axes of the conventional cell.", "The remaining notes are on the crystal's structure and ground state.", "r²SCAN leaves the 4f electron of trivalent Ce at the Fermi level, which can make an insulator a metal. A partly filled 4f shell has several states in r²SCAN, and a calculation can end in one that is up to 0.1 eV per atom above the lowest."], "caution": "Some of these results are doubtful; see the notes after them.", "structure": {"cell": {"a": 11.42, "b": 10.981, "c": 8.314, "beta": 121.68}, "sites": [["Rb", "4i", 0.2093, 0, 0.6189], ["Ce", "2a", 0, 0, 0], ["Br", "4i", 0.284, 0, 0.2748], ["Br", "4i", 0.4384, 0, 0.0816], ["Br", "8j", 0.0303, 0.1719, 0.7781]], "relaxed_in": "r²SCAN+rVV10", "starting_structure": "a calculated one from the Alexandria database"}, "values": {"electron_mass_mₑ": "over 50", "electron_masses_by_direction_mₑ": {"along a": "over 50", "normal to the ab plane": "over 50", "along b": "over 50"}, "electron_mass_within_layers_mₑ": "over 50", "electron_density_of_states_mass_mₑ": 31, "effective_density_of_conduction_states_at_300_K_per_cm3": 4.3e+21, "conduction_bottom_at": "zone-boundary point k = (0, 1, 0)", "distance_to_the_next_conduction_band_eV": 0.14, "hole_mass_mₑ": 2.0, "hole_masses_by_direction_mₑ": {"along b": 0.79, "at 17° from c": 5.9, "at 17° from the normal to the bc plane": 17}, "hole_mass_within_layers_mₑ": 8.8, "hole_density_of_states_mass_mₑ": 3.5, "effective_density_of_valence_states_at_300_K_per_cm3": 1.6e+20, "valence_top_at": "zone-boundary point k = (0, 1, 0)", "distance_to_the_next_valence_band_eV": 0.43}, "ground_state": {"method": "r²SCAN+rVV10", "program": "dft", "energy_above_hull_meV_per_atom": 72, "magnetic_order": "none"}, "notes_on_the_results": {"notes": ["Electrons, whose edge lies at the zone-boundary point k = (0, 1, 0): 2800 mₑ along a, 88000 normal to the ab plane and 88000 along b, with a harmonic mean of 7900. Within the layers the mass runs from 2800 mₑ along a to 91000 normal to the ab plane, with a harmonic mean of 5400. Their density-of-states mass, with all bands and valleys, is 30.9 mₑ. At the edge's own wavevector, the next band lies 0.14 eV higher. Among the states within 0.1 eV of the edge, that vertical distance is no smaller.", "HSE06 puts the conduction bottom at zone-boundary point k = (1, 0, −0.5), so the electrons' masses may differ from these.", "The gap of these bands, 0.99 eV, is well under HSE06's with spin–orbit coupling, 2.10, so their edges may be other states than the real ones, or have other shapes.", "The conduction band may be cerium's 4f, which r²SCAN misplaces.", "The remaining notes are on the crystal's structure and ground state.", "At its size, the gap in r²SCAN+rVV10 is typically 20 to 40% too narrow, by our tests, and can be under half the real one.", "Its Ce comes out tetravalent, with no moment, which is doubtful in a compound without N, O, F or Cl: in our tests Ce was trivalent in all 30 such compounds that had a gap and a measured structure, though most of their formulas ask for that. So the real crystal, if it exists, may have moments on Ce, and then a narrower gap or none, whatever the method's usual error."], "on_the_method": {"known_error": "We have no test on bands as narrow as its electrons', whose masses depend strongly on the functional, and whose real carriers often hop as small polarons."}}, "run_times": {"this_property": ["r²SCAN+rVV10 single point with band energies, 5 runs (11 atoms, 24 k-points): from 9 s (bands at 37 k-points) to 38 s (bands at 320 k-points) on 16 vCPUs (Intel Xeon), summing to 1.8 min.", "r²SCAN+rVV10 single point with band energies (11 atoms, 24 k-points, bands at 1 k-point): 15 s on 4 vCPUs (Intel Xeon).", "BoltzTraP2, band interpolation and Boltzmann transport (11 atoms, 8 bands, 529 irreducible k-points): 5 s on 4 vCPUs (AMD EPYC).", "Together these used 30 vCPU-minutes."]}}